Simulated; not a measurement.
{"formula": "Ba3Pt4Al4", "space_group": "Cmcm", "property": "Bader charges", "method": {"name": "r²SCAN, with Bader's analysis of the density", "program": "our DFT code", "known_error": "In our tests on over 100 crystals, our DFT code's and VASP's mean charges of an element differed by 0.01 e in the median, and by about 0.3 e at most, in perchlorates, where our DFT code's match a calculation with all the electrons."}, "notes": ["Sites are numbered by element in the order of the structure's list, and are given only where an element's atoms differ by 0.05 e or more.", "A Bader charge is not an oxidation state: in a salt it's usually smaller, and in an alloy it also counts how the atoms share the space.", "Our own script averages the atoms' charges, and gives any maximum of the density on a bond between two like atoms of a non-metal or metalloid to those atoms.", "Electrons between the atoms, as in an electride, count as an atom's unless the density has a maximum there.", "The values leave out spin–orbit coupling."], "values": {"mean_charges_e": {"Ba": 1.26, "Pt": -2.7, "Al": 1.76}, "charges_of_unlike_sites_e": {"Ba1": 1.2, "Ba2": 1.28, "Pt1": -2.66, "Pt2": -2.73}, "mean_basin_volumes_Å3": {"Ba": 27.2, "Pt": 37.1, "Al": 8.3}}, "structure": {"cell": {"a": 10.707, "b": 8.179, "c": 12.011}, "sites": [["Ba", "4c", 0, 0.0085, 0.25], ["Ba", "8e", 0.22, 0, 0], ["Pt", "8f", 0, 0.3113, 0.5735], ["Pt", "8g", 0.189, 0.3322, 0.25], ["Al", "8f", 0, 0.385, 0.1273], ["Al", "8g", 0.1328, 0.6333, 0.25]], "relaxed_in": "r²SCAN", "starting_structure": "a calculated one from the Materials Project"}, "ground_state": {"method": "r²SCAN", "program": "our DFT code", "energy_above_hull_meV_per_atom": 16, "magnetic_order": "none"}, "run_times": {"this_property": ["Our DFT code, r²SCAN single point with Bader charges (22 atoms, 180 k-points): 26 s on 16 vCPUs (AMD EPYC)."]}}